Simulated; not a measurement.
{"formula": "C8H4N2", "space_group": "P2_1/c", "property": "band gap", "method": {"name": "HSE06, without phonons or spin–orbit coupling, but for the values that name the coupling", "program": "dft", "known_error": "In our tests on crystals of molecules or rare-gas atoms, HSE06's gap was 2 to 4.6 eV narrower than our G₀W₀'s and 3.8 narrower than one measured band gap, though 0.3 above one edge of absorption."}, "values": {"band_gap_eV": 4.11, "gap_type": "direct", "valence_top_at": "Γ", "conduction_bottom_at": "Γ", "least_direct_gap_eV": 4.11, "band_gap_with_spin_orbit_eV": 4.11}, "structure": {"cell": {"a": 3.744, "b": 7.087, "c": 11.609, "beta": 100.05}, "sites": [["C", "4e", -0.0115, 0.0382, 0.1176], ["C", "4e", 0.1394, 0.1329, 0.9298], ["C", "4e", 0.1276, 0.1705, 0.0475], ["C", "4e", 0.2667, 0.1559, 0.5982], ["H", "4e", -0.02, 0.0695, 0.2082], ["H", "4e", 0.2535, 0.2363, 0.878], ["N", "4e", 0.3838, 0.0165, 0.6409]], "relaxed_in": "r²SCAN+rVV10", "starting_structure": "a measured one from the Crystallography Open Database"}, "ground_state": {"method": "r²SCAN+rVV10", "program": "dft", "energy_above_hull_meV_per_atom": 314, "band_gap_eV": 3.39, "magnetic_order": "none"}, "notes_on_the_results": {"notes": ["Spin–orbit coupling doesn't change the gap in r²SCAN on this structure, and so is taken not to change HSE06's.", "The remaining notes are on the crystal's structure and ground state.", "Its volume ends 8% smaller than in the measured structure from which it began. The calculation leaves out thermal and zero-point expansion."]}, "run_times": {"this_property": ["HSE06 single point with band energies (28 atoms, 20 k-points, bands at 7 k-points): 20 s on 16 vCPUs (Intel Xeon).", "r²SCAN single point (28 atoms, 36 k-points): 11 s on 4 vCPUs (Intel Xeon).", "r²SCAN single point (28 atoms, 150 k-points): 11 s on 16 vCPUs (Intel Xeon).", "r²SCAN single point with band energies (28 atoms, 36 k-points, bands at 98 k-points): 14 s on 16 vCPUs (Intel Xeon).", "r²SCAN single point with band energies (28 atoms, 36 k-points, bands at 5 k-points): 10 s on 4 vCPUs (Intel Xeon).", "r²SCAN+SOC single point with band energies (28 atoms, 36 k-points, with a search for the band edges over many further k-points): 6 s on 16 vCPUs (AMD EPYC).", "Together these used 15 vCPU-minutes.", "Of these, the runs added for a study of the band edges with spin–orbit coupling (methods run: r²SCAN, r²SCAN+SOC) used 9.7 vCPU-minutes.", "A calculation may also rest on runs that weren't added for it."]}}